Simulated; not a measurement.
{"formula": "NiPt6Sn", "space_group": "P4/mmm", "property": "altermagnetism and spin splitting", "method": {"name": "r²SCAN", "program": "dft", "known_error": "Its classing of a given order agreed with a second analysis for all 137 antiferromagnets in our tests, so it is as sure as the calculated order and structure."}, "notes": ["In the calculated order, spins are opposed in half of the Ni–Ni pairs at 3.96 Å and in all at 5.60 Å. The real crystal's pattern can be another.", "The values leave out spin–orbit coupling.", "The remaining notes are on the crystal's structure and ground state.", "r²SCAN can give a metal moments that are too large, or that the real one lacks, and can choose the wrong order."], "caution": "The crystal's structure or ground state is in some doubt; see the notes after the results.", "values": {"is_altermagnet": false, "largest_spin_moment_within_a_sphere_μB": 1.32}, "structure": {"cell": {"a": 3.957, "c": 7.872}, "sites": [["Ni", "1a", 0, 0, 0], ["Pt", "1c", 0.5, 0.5, 0], ["Pt", "1d", 0.5, 0.5, 0.5], ["Pt", "4i", 0, 0.5, 0.2382], ["Sn", "1b", 0, 0, 0.5]], "relaxed_in": "r²SCAN", "starting_structure": "a calculated one from the Alexandria database"}, "ground_state": {"method": "r²SCAN", "program": "dft", "energy_above_hull_meV_per_atom": 44, "magnetic_order": "antiferromagnetic"}, "notes_on_the_results": {"notes": ["It isn't an altermagnet, since a translation takes one spin's atoms to the other's, which makes the two spins' bands the same at every k-point. None of the orders that were searched is one.", "The remaining notes are on the crystal's structure and ground state.", "In its magnetic order, a distortion strains the crystal by up to 0.9% and shifts atoms by up to 0.04 Å, which is averaged out in the structure that is given."]}}